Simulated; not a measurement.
{"formula": "AgMnInTe3", "space_group": "Cm", "property": "surface energy and band edges", "of": {"face": "(2 0 -1)", "terminations": ["Ag, with Te at 0.44 Å beneath it as cut", "Te, with Mn at 0.54 Å beneath it as cut"]}, "method": {"name": "r²SCAN+rVV10 on a slab", "program": "dft"}, "notes": ["The cut breaks 5.9 Ag–Te (2.76 Å) and 3.0 Mn–Te (2.74 Å) bonds per nm², for the two new faces together.", "The slab's two sides differ, so its energy and stress are their means, and any pair of numbers is in the order of the terminations.", "The slab is bare and stoichiometric. A learned potential (PET-OMat) chose its cut.", "The values leave out spin–orbit coupling.", "The remaining notes are on the crystal's structure and ground state.", "Without a U, the gap in r²SCAN+rVV10 of a compound with moments on an open d shell can be several times too narrow.", "r²SCAN+rVV10 can choose the wrong magnetic order, or give one to a crystal that really has none."], "caution": "Some of these results are doubtful; see the notes after them.", "values": {"mean_surface_energy_J_per_m2": null, "ionisation_energy_eV": null, "electron_affinity_eV": null}, "structure": {"cell": {"a": 14.939, "b": 4.511, "c": 6.404, "beta": 115.21}, "sites": [["Ag", "2a", 0, 0, 0], ["Mn", "2a", 0.3362, 0, 0.3369], ["In", "2a", 0.6657, 0, 0.6827], ["Te", "2a", 0.17, 0, 0.4168], ["Te", "2a", 0.4946, 0, 0.7472], ["Te", "2a", 0.8357, 0, 0.1008]], "relaxed_in": "r²SCAN+rVV10", "starting_structure": "a calculated one, made by putting other elements into a structure from the Materials Project or the Crystallography Open Database and relaxing it with the learned potential PET-OMat", "slab": {"atoms": 36, "thickness_A": 17.3, "surface_cell": {"a": 7.82, "b": 9.02, "gamma": 106.7}}}, "ground_state": {"method": "r²SCAN+rVV10", "program": "dft", "energy_above_hull_meV_per_atom": 21, "magnetic_order": "antiferromagnetic"}, "notes_on_the_results": {"notes": ["As cut, the slab has an electric field inside, from a polar cut or from charge that passes between its sides, and it wasn't relaxed. Another termination of this face needn't have one. Such a field tilts a slab's levels, and makes its energy depend on its thickness. So its figures are unreliable, and none is given as a value."], "on_the_method": {"known_error": "None applies, since it gives no value."}}, "run_times": {"this_property": ["The learned potential PET-OMat, first guess at the structure, which DFT may not use (12 atoms): 10 s on 4 vCPUs (AMD EPYC).", "The learned potential PET-OMat, screening and relaxations of candidate slabs, 5 runs (at most 96 atoms): from 45 s (1 face) to 6.8 min (15 faces) on 16 vCPUs, summing to 12 min.", "r²SCAN+rVV10 relaxation in a fixed cell, 2 runs (4 k-points, spin-polarised, cell with vacuum): 2.3 min (60 atoms, 6 steps) and 8.9 min (96 atoms, 7 steps) on 16 vCPUs (AMD EPYC).", "r²SCAN+rVV10 single point, 30 runs (spin-polarised): from 15 s (12 atoms, 80 k-points) to 13 min (72 atoms, 36 k-points, cell with vacuum) on 16 vCPUs, summing to 87 min.", "r²SCAN+rVV10 single point with band energies, 3 runs (spin-polarised): from 10 s (12 atoms, 24 k-points, bands at 1 k-point) to 12 min (96 atoms, 10 k-points, bands at 11 k-points, cell with vacuum) on 16 vCPUs (AMD EPYC), summing to 13 min.", "HSE06 single point with band energies (12 atoms, 24 k-points, bands at 3 k-points, spin-polarised): 64 s on 16 vCPUs (AMD EPYC).", "PBEsol+U single point (12 atoms, 8 k-points, spin-polarised): 11 s on 4 vCPUs (AMD EPYC).", "HSE06 single point (12 atoms, 24 k-points, spin-polarised): 8.5 min on 16 vCPUs (AMD EPYC).", "HSE06 single point (60 atoms, 3 k-points, spin-polarised, cell with vacuum): 8.8 min on 16 vCPUs (AMD EPYC).", "Together these used 37 vCPU-hours.", "These runs were for 9 cuts of its faces together."]}}